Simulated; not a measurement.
{"material": "amorphous Si₀.₆Be₀.₄O₁.₆ on 4H-SiC", "family": "amorphous insulators on GaN and silicon carbide", "design": {"channel": "4H-SiC", "host": "Si", "guest": "Be", "share": 0.4, "nitrogen": 0}, "what": "band alignment of amorphous Si₀.₆Be₀.₄O₁.₆ on 4H-SiC(0001)", "method": "The line-up is the mean of 10 stacks in r²SCAN, and the insulator's edges are the median of 6 vibrating cells in dielectric-dependent PBE0. All were quenched with the learned potential PET-MAD. The channel's edges are HSE06's, with spin–orbit coupling. The code is our DFT code, but for the channel's lattice and spin–orbit shift and the permittivity, which are VASP's. The interfaces are abrupt, with no interlayer. A stack has a gap if r²SCAN gives it over 0.3 eV at its one k-point. The others are averaged in, and the barriers are unsound if they are the majority. The optical permittivity is from r²SCAN in VASP.", "check_against_measurements": {"summary": "Barriers for holes were compared with 18 photoemission values from three groups, mostly of simple oxides on GaN. A change of insulator within one group's values was 0.63 eV off, against 1.03 eV for predicting no change, but among the metal oxides alone it was hardly better than predicting no change. Barriers for electrons failed the same check (1.6 eV off, no better than no change), and oxynitrides, the interface's own dipole and the other properties are unchecked.", "properties": {"barrier for holes": {"bar": "missed, with an error in a change of 0.63 eV, where 0.5 was allowed and predicting no change gives 1.03", "least_change_taken_as_resolved": "0.65 eV"}}, "failed": {"barrier for electrons": "an error in a change of 1.63 eV, against a bar of 0.50 and 1.60 for predicting no change"}}, "known_limit": "Against 12 measured cases on GaN and SiC, ten of this method's conduction edges were within about 0.8 eV, as often high as low. MgO's was about 3 eV too low, and that of an oxide of Al and Ti 1.5 eV too high. So a change in the barrier for electrons between insulators was no better than predicting none.", "caveats": ["By our own rule, a cell is partly crystallised if its cations' strongest Bragg peak is over half a perfect crystal's. Glassy ones have 0.15 to 0.4 of it, and some lie between.", "The hybrid's gaps of these glasses can miss those of real films by about 2 eV either way. Silica's is 9.9 eV against a measured 8.9 (Afanas'ev and Stesmans, 2000), and MgO's barriers on GaN are 2.3 eV for holes and 0.1 for electrons, against a measured 1.2 and 2.8 (Supardan and colleagues, 2019)."], "against_photoemission": "This very pair wasn't compared. In the check's SiO₂ on 4H-SiC, the insulator's conduction edge over the channel's valence edge is 0.13 eV above one group's measured value, and the barrier for holes is 0.88 eV above one group's measured value. This design may miss by another amount.", "percent_of_stacks_with_a_gap": 100.0, "channel_gap_ev": 3.137, "values": {"electron_barrier_ev": 2.49, "hole_barrier_ev": 3.64, "insulator_gap_ev": 9.267, "density_g_cm3": 2.232, "optical_permittivity": 2.231}, "standard_errors_of_sampling": {"electron_barrier_ev": 0.138, "hole_barrier_ev": 0.184, "insulator_gap_ev": 0.167, "density_g_cm3": 0.027, "optical_permittivity": 0.014}, "partly_crystallised_but_counted_with_the_rest": {"stacks": "0 of 10", "cells_of_the_glass": "0 of 6"}, "definitions": "The barrier for holes is the channel's valence edge less the insulator's, and that for electrons is the insulator's conduction edge less the channel's. By our own rule, the glass's valence edge passes over one filled level for every 20 anions, which in oxides usually puts it 0.2 to 0.7 eV under the highest, and with nitrogen can put it further. Its conduction edge passes over up to as many empty levels that are spread over fewer than ten atoms.", "run_times": ["r²SCAN and HSE06 on the channel's crystal in our DFT code (8 atoms): 8 s on 16 vCPUs (Intel Xeon).", "melt, quench and vibrations of the glass with PET-MAD, 6 runs (125 atoms): 1,884 to 1,982 s each on 4 vCPUs (AMD EPYC).", "r²SCAN relaxation of the glass in our DFT code, 6 runs (125 atoms): 118 to 364 s each on 16 vCPUs (AMD EPYC).", "levels of the glass in our DFT code, once with HSE06 and twice with dielectric-dependent PBE0, 6 runs (125 atoms): 246 to 397 s each on 16 vCPUs (AMD EPYC, Intel Xeon).", "melt and quench of the insulator on the channel with PET-MAD, 10 runs (297 atoms): 698 to 1,826 s each on 16 vCPUs (AMD EPYC, Intel Xeon).", "r²SCAN relaxation of the stack in our DFT code, 10 runs (393 atoms): 160 to 346 s each on 16 vCPUs (AMD EPYC, Intel Xeon)."]}